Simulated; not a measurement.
{"formula": "ZnInGaO4", "space_group": "R3m", "property": "point defect", "of": {"defect": "Rh on Zn's site"}, "method": {"name": "HSE06 supercell at one k-point, with the atoms relaxed from where r²SCAN left them after a search in PBEsol, and corrected for its size, with r²SCAN's changes of energy in a larger supercell of 175 atoms", "program": "VASP 6.6.1, with our DFT code for the band gap and the permittivities, and pydefect 0.10.1 for the correction", "known_error": "Twelve levels of V to Ni in five semiconductors, none an oxide or halide, lay 0.2 eV too near the valence band on average and up to 0.75; those tests had no larger supercell, no relaxation in the hybrid and no 4d or 5d guest. This method failed a later check on impurities of many sorts, though it would have passed without the cases in Ge. It missed 11 of 52 measured levels, and we allowed at most a fifth. With each missed one put at a band edge, it was off by 17% of the gap on average, and a guess of mid-gap by 24%. That leaves out 54 more, which it hadn't settled or hadn't been run for. Of the 33 in hosts other than Ge it missed 2, and was off by 9%, against that guess's 24%."}, "notes": ["Charges from +3 to −1 were calculated, in a supercell of 63 atoms whose images lie 9.9 Å apart. There, at one mean-value k-point, away from Γ, VASP relaxed 21 defect structures with PBEsol, and then, with r²SCAN, the best at each charge that the defect held. A relaxation stops, often at its first step in the second functional, once it is predicted to gain under 4 meV more in the first or 8 meV in the second, and that gain is counted. One that runs out of steps may have up to 50 meV left. The size correction (after Kumagai and Oba) uses a static permittivity of 9.4 to 13.0 by axis.", "Where Rh has a partly filled d or f shell, its levels are less sure, since its starting structures and spins come from semilocal functionals, and a hybrid too can misplace such a shell.", "The remaining notes are on the crystal's structure and ground state.", "The gap of an oxide of Zn, Cd, In or tetravalent Sn in r²SCAN is often half the real one."], "caution": "Some of these results are doubtful; see the notes after them.", "structure": {"cell": {"a": 3.311, "c": 25.764}, "sites": [["Zn", "3a", 0, 0, 0], ["In", "3a", 0, 0, 0.2157], ["Ga", "3a", 0, 0, 0.4316], ["O", "3a", 0, 0, 0.0977], ["O", "3a", 0, 0, 0.3553], ["O", "3a", 0, 0, 0.5074], ["O", "3a", 0, 0, 0.9235]], "relaxed_in": "r²SCAN", "starting_structure": "a calculated one from the Materials Project"}, "values": {"host_band_gap_eV": 3.03, "stable_charges": [3, 2, 1, 0], "further_charges_may_be_stable": true, "transition_levels": [{"charges": "+3/+2", "above_valence_band_eV": 0.56, "below_conduction_band_eV": 2.47}, {"charges": "+2/+1", "above_valence_band_eV": 1.13, "below_conduction_band_eV": 1.9}, {"charges": "+1/0", "above_valence_band_eV": 2.83, "below_conduction_band_eV": 0.2}], "capture_of_a_carrier": {"charge_before": 2, "captures": "electron", "zero_phonon_line_eV": 1.9, "relaxation_energy_eV": 1.1, "mean_phonon_energy_meV": 73, "huang_rhys_factor": 15.1, "classical_barrier_to_nonradiative_capture_eV": 0.15, "emission_peak_if_radiative_eV": 0.8, "emission_width_at_300_K_eV": 0.71}}, "ground_state": {"method": "r²SCAN", "program": "our DFT code", "energy_above_hull_meV_per_atom": 22, "magnetic_order": "none"}, "notes_on_the_results": {"notes": ["VASP then relaxed the perfect cell and five of the defect's structures in HSE06, on the same lattice. The perfect cell's atoms moved by up to 0.02 Å, which gained 0.02 eV, and the defect's structures were given the same moves beforehand. The valence-band top is the perfect cell's highest level, moved by r²SCAN's step from its k-point to the true top. The gap of 3.03 eV is HSE06's by our DFT code on r²SCAN's structure, plus the 0.02 eV by which relaxing widened it at the cell's k-point.", "With r²SCAN, VASP also relaxed the states that are stable or nearly so in a larger supercell, of 175 atoms whose images lie 12.8 Å apart, and corrected them likewise. That changed their energies by −0.14 eV at +3, −0.04 eV at +2, −0.02 eV at +1 and +0.02 eV at 0. HSE06 wasn't run in that cell, and its energies at those charges are given the same changes.", "As the Fermi level rises through the gap, the defect's charge goes from +3 to +2, then +1, then 0. (+3/+2) lies 0.56 eV above the valence-band top and 2.47 eV below the conduction-band bottom. (+2/+1) lies 1.13 eV above the valence-band top and 1.90 eV below the conduction-band bottom. (+1/0) lies 2.83 eV above the valence-band top and 0.20 eV below the conduction-band bottom. No negative state was found to be stable in the gap.", "Counting from the valence-band top, the study from r²SCAN's energies, in HSE06's gap of 3.01 eV on r²SCAN's structure, has (+3/+2) at 0.84 eV; (+2/+1) at 1.41 eV; (+1/0) at 2.98 eV.", "At a charge of +1, with two unpaired electrons and 74% of the atoms' spin on one Rh, it has 5 O at 2.01 to 2.05 Å, where Zn had 4 O at 1.99 Å. At a charge of 0, with one unpaired electron and 84% of the atoms' spin on one Rh, it has 5 O at 2.08 to 2.23 Å, where Zn had 4 O at 1.99 Å, and lies 0.3 Å off the site. At a charge of +2, with one unpaired electron and 67% of the atoms' spin on one Rh, it has 5 O at 1.90 to 2.06 Å, where Zn had 4 O at 1.99 Å. At a charge of +3, it has 5 O at 1.82 to 2.06 Å, where Zn had 4 O at 1.99 Å.", "The defect's own relaxation in HSE06 gained 0.09 eV at +3, 0.05 eV at +2, 0.03 eV at +1, 0.03 eV at 0 and 0.08 eV at −1.", "At a charge of +2 the defect can capture an electron from the conduction-band bottom, which frees 1.90 eV. The atoms then move, by 2.2 amu^½ Å in mass-weighted distance, and give 1.10 eV to phonons, so the emission peaks at 0.80 eV. Of that relaxation, 0.30 eV is the correction for the cell's size, mostly for the ions' polarisation beyond it. The motion and its forces are only those within the cell. By the forces that set off that motion, the phonons' mean energy is 73 meV, and so the Huang–Rhys factor is 15. That makes the band 0.67 eV wide at half its height in the cold, and 0.71 eV at 300 K. The two states' parabolas cross 0.15 eV up, which is the classical barrier to capture without light. Any error in HSE06's gap passes into these energies. Stiff modes rule the phonons' mean energy, so the Huang–Rhys factor is a lower bound. This isn't the light of a transition within Rh's own d or f shells, which wasn't calculated. In our one test, HSE06 put the emission of C in GaN 0.6 eV too low.", "No charge more positive than +3 was calculated, though it may reach one, so a level may be missing. Each charge's spin was chosen at a k-point that splits degenerate levels, and in PBEsol unless another came close there, so a higher one may be the true one. Only the nearest neighbours are listed, so longer bonds may be left out.", "HSE06 often makes so wide a gap too narrow, by a few tenths of an eV or, in the widest, by over 2 eV, so levels may lie further from one edge or both than is given, and one just inside the true gap may be missed.", "The functionals r²SCAN and HSE06 agree that this defect can turn positive (a donor level), and that it is stable at a charge of +3, +2, +1 and 0. A level counts here however deep it is, and needn't dope the crystal. Further charges may be stable in each. Of the levels that can be compared, (+3/+2) differs most: r²SCAN and HSE06 put it 28% and 18% of the way up their gaps, and differ by 10% of the gap. These results aren't independent: the hybrid starts from r²SCAN's structures and spins and tries no other charge, and r²SCAN takes HSE06's band edges. The defect wasn't calculated in DD-RSH-CAM.", "Across a series of dopants on Zn's site in this crystal, r²SCAN, HSE06 and DD-RSH-CAM mostly agree on the trend of the levels that all three give as values. Among 15 dopants, 74 pairs of those levels have the same charges and lie at least 5% of the gap apart in some functional, and all three put 62 of these pairs in the same order. That leaves out any level that one of them doesn't settle, on which they may agree less. On whether a dopant can turn positive, negative, both or neither anywhere in the gap, they agree for 13 of the 15 whose stable charges all three give."]}, "run_times": {"this_property": ["Our DFT code, r²SCAN single point (7 atoms, 121 k-points): 4 s on 4 vCPUs (AMD EPYC).", "Our DFT code, HSE06 single point with band energies (7 atoms, 121 k-points, bands at 3 k-points): 31 s on 16 vCPUs (AMD EPYC).", "Our DFT code, r²SCAN single point with band energies (7 atoms, 432 k-points, bands at 4 k-points): 5 s on 4 vCPUs (AMD EPYC).", "Our DFT code, r²SCAN DFPT Γ-point phonons, permittivity and Born charges with their ground state (7 atoms, 256 k-points, further k-points of its own for the field's response): 15 s on 16 vCPUs (AMD EPYC).", "pydefect, finite-size charge corrections, 31 runs: 1 to 3 s each on 4 vCPUs, summing to 64 s.", "Its runs, timed or not, include those on the perfect crystal, and the semilocal search for the defect's structures."]}}